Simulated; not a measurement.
{"material": "amorphous Y₂O₃ on monolayer MoS₂", "family": "amorphous insulators on monolayer channels", "design": {"channel": "MoS2", "host": "Y", "guest": null, "share": 0.3, "nitrogen": 0}, "what": "one periodic stack of partly crystallised Y₂O₃ and monolayer MoS₂, with two interfaces", "formula": "Mo12Y44H8O70S24", "method": "A stack is periodic, with one perfect trigonal prismatic sheet of 12 formula units between the two faces of a film of the insulator. The film was melted and quenched alone by the learned potential PET-MAD, with every mass set to 25 u, and four hydrogens on each face, which extra anions balance (two H₂O in an oxide). Restraints kept it within 21 Å, the anions apart, and each hydrogen on an anion near its face. That potential, with D3's dispersion, laid the sheet on the film and set the stack's height. Then r²SCAN+rVV10 relaxed its atoms for up to about eight steps at Γ, and r²SCAN at one other k-point lined up the sheet and the film's middle by the potentials at their atoms. The insulator's edges are medians over 6 cells of the glass alone, which PET-MAD quenched and r²SCAN relaxed. They are from PBE0 with 1/ε∞ of exact exchange, in one snapshot of PET-MAD's zero-point and 300 K vibrations. The sheet is cut from the 2H crystal, as r²SCAN+rVV10 relaxes that. Its edges are the free sheet's in HSE06, each moved as spin–orbit coupling moves r²SCAN's. The code is our DFT code, but for the crystal, the spin–orbit shifts and the glass's ε∞, which are VASP's.", "check_against_measurements": {"summary": "This method failed its check, against 20 barriers for holes by photoemission on MoS₂ and WS₂ of one or more layers. A change of insulator was 1.31 eV off (root mean square), where 0.5 was allowed and predicting no change gives 1.28. The values were 1.0 eV off, and the worst, one each of TiO₂ and ZnO, 2.5 eV. Three changes of channel on silica were 0.95 eV off, against 0.57. Six conduction edges by internal photoemission were from 0.4 eV too low to 1.4 eV too high. These figures are from before hydrogen was tethered to the anions in the melt. The channel's gap, which the barrier for electrons subtracts, is unchecked, as are the density, the permittivity and the bonds.", "properties": {}}, "caveats": ["The barriers rest on the dipoles of the film's faces, which the potential and the assumed amount of hydrogen set, and the standard errors leave that out. The potential feels no long-range field, and nothing keeps a film unpolarised. So a stack's barriers are for the film's middle, between faces whose own can differ by 2 eV. An insulator that is grown on a sheet may meet it quite differently, and its screening of the sheet's gap isn't included.", "A stack has a gap if r²SCAN gives it over 0.3 eV at its one k-point. The others are averaged in, and the mean is unsound if they are the majority.", "By our own rule, a cell is partly crystallised if its cations' strongest Bragg peak is over half a perfect crystal's. Glassy ones have 0.15 to 0.4 of it, and some lie between.", "The hybrid's gaps of these glasses can miss those of real films by about 2 eV either way. Silica's is 9.9 eV against a measured 8.9 (Afanas'ev and Stesmans, 2000).", "The quick quench leaves defects in some films, such as molecules of water, or silicon with under four anions."], "caution": "Some of these results are doubtful; see the notes after them.", "this_stack": {"electron_barrier_ev": 3.312, "hole_barrier_ev": 0.065, "r2scan_gap_at_one_k_point_ev": 1.114}, "mean_of_all_stacks": {"electron_barrier_ev": 3.442, "hole_barrier_ev": -0.067, "percent_with_a_gap": 93.75}, "partly_crystallised": true, "strongest_bragg_peak_of_the_cations": 0.706, "closest_pair_across_without_hydrogen": {"atoms": "S–O", "angstrom": 2.94}, "hydrogens_on_no_anion": 0, "oxygens_with_two_or_more_hydrogens": 0, "quench_ps": 14.4, "structure_from_learned_potential": {"lattice_angstrom": [[11.0, 0.0, 0.0], [-5.5, 9.526, 0.0], [0.0, 0.0, 26.389]], "sites_fractional": [["Mo", 0.1884, 0.6795, 0.0516], ["S", 0.8544, 0.3458, 0.992], ["S", 0.8552, 0.3466, 0.1097], ["Mo", 0.3568, 0.015, 0.0517], ["S", 0.02, 0.6785, 0.9927], ["S", 0.02, 0.6797, 0.1099], ["Mo", 0.1882, 0.1812, 0.0502], ["S", 0.8563, 0.8483, 0.9909], ["S", 0.8551, 0.8475, 0.1089], ["Mo", 0.3551, 0.5132, 0.05], ["S", 0.022, 0.181, 0.9915], ["S", 0.0224, 0.1806, 0.1093], ["Mo", 0.5255, 0.847, 0.0517], ["S", 0.1882, 0.5144, 0.9918], ["S", 0.1891, 0.5128, 0.1098], ["Mo", 0.5214, 0.3463, 0.0503], ["S", 0.1894, 0.0129, 0.9921], ["S", 0.1875, 0.0146, 0.1095], ["Mo", 0.6881, 0.6791, 0.0498], ["S", 0.3549, 0.3465, 0.9912], ["S", 0.3548, 0.3471, 0.1089], ["Mo", 0.8557, 0.0145, 0.0504], ["S", 0.5219, 0.6808, 0.9911], ["S", 0.5211, 0.678, 0.1092], ["Mo", 0.6886, 0.1794, 0.0511], ["S", 0.3607, 0.8492, 0.9952], ["S", 0.3563, 0.8473, 0.1106], ["Mo", 0.8532, 0.5117, 0.0508], ["S", 0.522, 0.1791, 0.9921], ["S", 0.5228, 0.1816, 0.1101], ["Mo", 0.0207, 0.8462, 0.0508], ["S", 0.688, 0.5116, 0.9912], ["S", 0.6874, 0.5123, 0.1091], ["Mo", 0.0219, 0.3468, 0.0507], ["S", 0.6889, 0.0137, 0.9921], ["S", 0.6908, 0.0142, 0.1102], ["O", 0.3599, 0.3039, 0.4018], ["Y", 0.6588, 0.035, 0.782], ["O", 0.1726, 0.1739, 0.4995], ["Y", 0.0588, 0.8977, 0.4694], ["O", 0.4779, 0.5213, 0.3154], ["Y", 0.0176, 0.0865, 0.7923], ["Y", 0.8939, 0.5188, 0.6577], ["O", 0.4108, 0.1589, 0.3283], ["O", 0.4389, 0.7226, 0.3851], ["O", 0.6737, 0.5904, 0.7769], ["Y", 0.6862, 0.6853, 0.289], ["O", 0.1373, 0.0201, 0.2907], ["O", 0.9114, 0.9577, 0.5431], ["O", 0.8014, 0.992, 0.8331], ["O", 0.1528, 0.6705, 0.3418], ["O", 0.525, 0.1498, 0.7521], ["O", 0.1544, 0.0658, 0.8516], ["Y", 0.6148, 0.3743, 0.7483], ["Y", 0.3351, 0.0707, 0.8049], ["O", 0.4474, 0.948, 0.8212], ["Y", 0.8166, 0.2832, 0.4456], ["O", 0.036, 0.6726, 0.6014], ["O", 0.1983, 0.0745, 0.7443], ["Y", 0.4199, 0.9404, 0.4926], ["O", 0.5925, 0.8147, 0.7646], ["O", 0.3437, 0.428, 0.5833], ["Y", 0.1899, 0.469, 0.6248], ["Y", 0.0717, 0.8709, 0.8877], ["Y", 0.399, 0.6104, 0.5275], ["Y", 0.5385, 0.5003, 0.6258], ["Y", 0.3282, 0.6421, 0.3067], ["O", 0.3468, 0.1329, 0.6176], ["Y", 0.2939, 0.2662, 0.323], ["Y", 0.9001, 0.6207, 0.8019], ["Y", 0.4578, 0.537, 0.4016], ["Y", 0.2633, 0.9256, 0.3371], ["O", 0.9099, 0.8576, 0.7612], ["O", 0.2692, 0.7097, 0.5017], ["O", 0.7894, 0.1321, 0.5848], ["O", 0.3049, 0.8942, 0.6883], ["O", 0.3538, 0.7141, 0.6174], ["O", 0.878, 0.1679, 0.7486], ["O", 0.0024, 0.4273, 0.4065], ["O", 0.527, 0.183, 0.4903], ["Y", 0.8871, 0.8062, 0.5999], ["Y", 0.7209, 0.7611, 0.7119], ["Y", 0.9998, 0.1849, 0.547], ["Y", 0.0227, 0.356, 0.3295], ["O", 0.6066, 0.9876, 0.6828], ["O", 0.8724, 0.701, 0.5201], ["O", 0.4005, 0.9601, 0.4086], ["O", 0.0844, 0.9271, 0.6453], ["Y", 0.6661, 0.2372, 0.5678], ["O", 0.055, 0.5372, 0.8344], ["O", 0.1459, 0.8262, 0.8076], ["O", 0.1682, 0.4435, 0.2613], ["Y", 0.2159, 0.6292, 0.4201], ["O", 0.0432, 0.6842, 0.4453], ["O", 0.5751, 0.605, 0.4732], ["Y", 0.2863, 0.7331, 0.8278], ["Y", 0.2194, 0.1701, 0.6698], ["Y", 0.3814, 0.4805, 0.7618], ["Y", 0.143, 0.2765, 0.4328], ["O", 0.4448, 0.3205, 0.81], ["O", 0.4192, 0.869, 0.3003], ["O", 0.7626, 0.6231, 0.6585], ["O", 0.8054, 0.3995, 0.7796], ["Y", 0.7366, 0.8244, 0.4938], ["Y", 0.2464, 0.8778, 0.6055], ["Y", 0.4136, 0.7685, 0.7011], ["O", 0.6829, 0.1575, 0.3848], ["O", 0.4909, 0.0137, 0.5843], ["O", 0.6867, 0.698, 0.2118], ["Y", 0.097, 0.8527, 0.7219], ["O", 0.8704, 0.7199, 0.33], ["Y", 0.497, 0.1061, 0.6718], ["O", 0.8613, 0.728, 0.8661], ["O", 0.2085, 0.7786, 0.8994], ["O", 0.2884, 0.4908, 0.4597], ["O", 0.5752, 0.3847, 0.5619], ["O", 0.9343, 0.1902, 0.4703], ["O", 0.5654, 0.8642, 0.5125], ["Y", 0.861, 0.1513, 0.6657], ["O", 0.0941, 0.439, 0.5551], ["O", 0.4334, 0.349, 0.6972], ["O", 0.9928, 0.6242, 0.7269], ["O", 0.7132, 0.4295, 0.4173], ["O", 0.8004, 0.9185, 0.6503], ["Y", 0.9471, 0.9454, 0.3539], ["Y", 0.9184, 0.5851, 0.373], ["O", 0.6248, 0.703, 0.5766], ["O", 0.1356, 0.9624, 0.3931], ["Y", 0.5089, 0.2065, 0.4019], ["O", 0.826, 0.3999, 0.5173], ["O", 0.4856, 0.6143, 0.6889], ["Y", 0.6142, 0.8992, 0.5983], ["O", 0.0762, 0.222, 0.6319], ["O", 0.0012, 0.4, 0.6749], ["Y", 0.355, 0.2018, 0.5393], ["O", 0.4431, 0.6205, 0.8443], ["O", 0.2382, 0.9552, 0.5265], ["O", 0.8566, 0.4122, 0.3122], ["O", 0.8734, 0.8856, 0.4308], ["O", 0.7274, 0.8819, 0.3242], ["O", 0.266, 0.6094, 0.7553], ["O", 0.0595, 0.1852, 0.3529], ["O", 0.1645, 0.3181, 0.7656], ["Y", 0.6974, 0.5025, 0.495], ["Y", 0.5782, 0.9393, 0.3572], ["Y", 0.0364, 0.5939, 0.525], ["O", 0.2345, 0.4608, 0.361], ["Y", 0.6984, 0.7682, 0.8325], ["O", 0.6958, 0.3054, 0.6514], ["Y", 0.0223, 0.4122, 0.7581], ["H", 0.7616, 0.3354, 0.3155], ["H", 0.689, 0.6834, 0.1764], ["H", 0.1153, 0.9987, 0.2554], ["H", 0.1425, 0.4384, 0.2262], ["H", 0.2472, 0.7762, 0.9318], ["H", 0.4785, 0.3636, 0.8426], ["H", 0.4135, 0.565, 0.8749], ["H", 0.0227, 0.4918, 0.8667]]}, "structure_after_r2scan": {"lattice_angstrom": [[11.0, 0.0, 0.0], [-5.5, 9.526, 0.0], [0.0, 0.0, 26.389]], "sites_fractional": [["Mo", 0.2138, 0.6889, 0.0524], ["S", 0.8801, 0.3554, 0.9927], ["S", 0.881, 0.3552, 0.1111], ["Mo", 0.3814, 0.0228, 0.0524], ["S", 0.0453, 0.6867, 0.9935], ["S", 0.0466, 0.6887, 0.1115], ["Mo", 0.2139, 0.189, 0.0512], ["S", 0.8813, 0.8561, 0.9925], ["S", 0.8811, 0.8561, 0.1105], ["Mo", 0.381, 0.5228, 0.0514], ["S", 0.0474, 0.1895, 0.9921], ["S", 0.0485, 0.1897, 0.1107], ["Mo", 0.5495, 0.8556, 0.0526], ["S", 0.2141, 0.5236, 0.9925], ["S", 0.2144, 0.522, 0.111], ["Mo", 0.5474, 0.3557, 0.0518], ["S", 0.2144, 0.0211, 0.9924], ["S", 0.2139, 0.0229, 0.1109], ["Mo", 0.7137, 0.6883, 0.0516], ["S", 0.3812, 0.356, 0.9922], ["S", 0.3801, 0.3556, 0.1106], ["Mo", 0.8815, 0.0233, 0.0517], ["S", 0.5482, 0.6896, 0.9923], ["S", 0.5473, 0.6875, 0.111], ["Mo", 0.7141, 0.1886, 0.0521], ["S", 0.384, 0.8564, 0.995], ["S", 0.3816, 0.8557, 0.1117], ["Mo", 0.8794, 0.5216, 0.0523], ["S", 0.5476, 0.1887, 0.9929], ["S", 0.5479, 0.1896, 0.1113], ["Mo", 0.0474, 0.8551, 0.052], ["S", 0.7138, 0.5217, 0.9925], ["S", 0.7131, 0.522, 0.1112], ["Mo", 0.0477, 0.3559, 0.0516], ["S", 0.7144, 0.0223, 0.9928], ["S", 0.7157, 0.0228, 0.1115], ["O", 0.3445, 0.2886, 0.4066], ["Y", 0.6464, 0.0298, 0.7807], ["O", 0.1471, 0.1678, 0.5051], ["Y", 0.0633, 0.875, 0.463], ["O", 0.4678, 0.5166, 0.3168], ["Y", 0.0093, 0.0896, 0.7936], ["Y", 0.8854, 0.5166, 0.6561], ["O", 0.3978, 0.1594, 0.3282], ["O", 0.4267, 0.7121, 0.3864], ["O", 0.6568, 0.5824, 0.7749], ["Y", 0.6695, 0.679, 0.2885], ["O", 0.1303, 0.0234, 0.2883], ["O", 0.8433, 0.9582, 0.5554], ["O", 0.791, 0.989, 0.8333], ["O", 0.13, 0.6185, 0.3402], ["O", 0.5154, 0.1461, 0.7485], ["O", 0.1483, 0.0624, 0.8514], ["Y", 0.6024, 0.3697, 0.7418], ["Y", 0.3264, 0.0702, 0.7999], ["O", 0.4373, 0.949, 0.8209], ["Y", 0.8012, 0.2791, 0.4472], ["O", 0.0147, 0.6719, 0.5974], ["O", 0.1784, 0.0733, 0.7424], ["Y", 0.4188, 0.9399, 0.4923], ["O", 0.5783, 0.809, 0.7655], ["O", 0.3364, 0.4232, 0.583], ["Y", 0.1872, 0.4626, 0.6274], ["Y", 0.0709, 0.8614, 0.8802], ["Y", 0.4105, 0.6166, 0.5281], ["Y", 0.5323, 0.4914, 0.6251], ["Y", 0.3233, 0.6263, 0.3097], ["O", 0.3544, 0.1419, 0.6123], ["Y", 0.279, 0.2722, 0.3239], ["Y", 0.8822, 0.6187, 0.797], ["Y", 0.4485, 0.5238, 0.4054], ["Y", 0.2678, 0.9329, 0.3312], ["O", 0.8923, 0.8453, 0.7633], ["O", 0.2666, 0.7065, 0.5019], ["O", 0.782, 0.1573, 0.5934], ["O", 0.2958, 0.9001, 0.6869], ["O", 0.3111, 0.6992, 0.6191], ["O", 0.8697, 0.1695, 0.7515], ["O", 0.0037, 0.3996, 0.4132], ["O", 0.5278, 0.1783, 0.4888], ["Y", 0.8746, 0.8059, 0.5989], ["Y", 0.7041, 0.7552, 0.7105], ["Y", 0.9817, 0.1865, 0.5505], ["Y", 0.0185, 0.3561, 0.3326], ["O", 0.6009, 0.982, 0.6837], ["O", 0.8716, 0.7397, 0.514], ["O", 0.3895, 0.9617, 0.4065], ["O", 0.0806, 0.9287, 0.6408], ["Y", 0.6478, 0.2435, 0.5664], ["O", 0.0436, 0.5486, 0.8341], ["O", 0.1404, 0.8276, 0.8046], ["O", 0.1794, 0.4058, 0.2665], ["Y", 0.2071, 0.6109, 0.4226], ["O", 0.0223, 0.6528, 0.4479], ["O", 0.5846, 0.6255, 0.4705], ["Y", 0.282, 0.7316, 0.8247], ["Y", 0.2168, 0.1647, 0.6655], ["Y", 0.3719, 0.4784, 0.7613], ["Y", 0.1162, 0.262, 0.4359], ["O", 0.4346, 0.3157, 0.8068], ["O", 0.407, 0.8539, 0.3009], ["O", 0.7593, 0.6284, 0.6578], ["O", 0.7952, 0.4008, 0.7746], ["Y", 0.7516, 0.8565, 0.4856], ["Y", 0.2372, 0.873, 0.6024], ["Y", 0.3991, 0.7641, 0.6973], ["O", 0.6736, 0.1526, 0.3841], ["O", 0.4852, 0.0047, 0.5832], ["O", 0.6817, 0.6895, 0.2083], ["Y", 0.0821, 0.8531, 0.7186], ["O", 0.8449, 0.7042, 0.3273], ["Y", 0.4942, 0.0987, 0.6681], ["O", 0.8538, 0.7224, 0.8657], ["O", 0.218, 0.7816, 0.9013], ["O", 0.2839, 0.4805, 0.4634], ["O", 0.5677, 0.3961, 0.5535], ["O", 0.8963, 0.1662, 0.4751], ["O", 0.5637, 0.8645, 0.5104], ["Y", 0.8613, 0.1482, 0.6695], ["O", 0.0784, 0.4249, 0.559], ["O", 0.4123, 0.3487, 0.6978], ["O", 0.9873, 0.6271, 0.7242], ["O", 0.7066, 0.4318, 0.4167], ["O", 0.8023, 0.9214, 0.6549], ["Y", 0.9414, 0.938, 0.35], ["Y", 0.9193, 0.592, 0.3703], ["O", 0.6066, 0.6946, 0.5815], ["O", 0.0948, 0.8791, 0.3811], ["Y", 0.5023, 0.2076, 0.4014], ["O", 0.8179, 0.4046, 0.5187], ["O", 0.4723, 0.6117, 0.6867], ["Y", 0.6351, 0.915, 0.5941], ["O", 0.0702, 0.2175, 0.6341], ["O", 0.991, 0.3963, 0.6758], ["Y", 0.3434, 0.2081, 0.5349], ["O", 0.4339, 0.6214, 0.8441], ["O", 0.2357, 0.9572, 0.5223], ["O", 0.8456, 0.4008, 0.3179], ["O", 0.9149, 0.933, 0.4305], ["O", 0.7155, 0.8733, 0.3263], ["O", 0.2563, 0.6082, 0.7535], ["O", 0.0507, 0.1768, 0.3541], ["O", 0.1526, 0.3222, 0.7744], ["Y", 0.7089, 0.5244, 0.4922], ["Y", 0.5663, 0.9321, 0.3591], ["Y", 0.0381, 0.5796, 0.528], ["O", 0.2328, 0.4448, 0.3647], ["Y", 0.6925, 0.767, 0.8301], ["O", 0.6642, 0.3257, 0.6524], ["Y", 0.0126, 0.4139, 0.7588], ["H", 0.7562, 0.3208, 0.3269], ["H", 0.7596, 0.7256, 0.1855], ["H", 0.1073, 0.0101, 0.2528], ["H", 0.1574, 0.3913, 0.231], ["H", 0.3021, 0.8351, 0.921], ["H", 0.4761, 0.3617, 0.8383], ["H", 0.4009, 0.5598, 0.8731], ["H", 0.0115, 0.4979, 0.8655]]}, "definitions": "The barrier for holes is the channel's valence edge less the insulator's, and that for electrons is the insulator's conduction edge less the channel's. By our own rule, the glass's valence edge passes over one filled level for every 20 anions, which in oxides usually puts it 0.2 to 0.7 eV under the highest, and with nitrogen can put it further. Its conduction edge passes over up to as many empty levels that are spread over fewer than ten atoms.", "notes_on_the_results": {"caveats": ["Half or more of this design's stacks partly crystallised, so its mean barriers aren't those of a wholly amorphous insulator."]}, "run_times": ["r²SCAN and HSE06 on the channel in our DFT code, 2 runs (3 to 12 atoms): 8 to 30 s each on 16 vCPUs (AMD EPYC, Intel Xeon).", "melt, quench and vibrations of the glass with PET-MAD, 6 runs (100 atoms): 794 to 1,457 s each on 4 vCPUs (AMD EPYC, Intel Xeon).", "r²SCAN relaxation of the glass in our DFT code, 6 runs (100 atoms): 71 to 793 s each on 16 vCPUs (AMD EPYC, Intel Xeon).", "levels of the glass in our DFT code, once with HSE06 and twice with dielectric-dependent PBE0, 6 runs (100 atoms): 268 to 374 s each on 16 vCPUs (AMD EPYC, Intel Xeon).", "melt and quench of the film with PET-MAD, 16 runs (122 atoms): 1,244 to 1,571 s each on 4 vCPUs (AMD EPYC).", "relaxation of the sheet on the film with PET-MAD and D3, 16 runs (158 atoms): 456 to 550 s each on 4 vCPUs (AMD EPYC).", "r²SCAN+rVV10 relaxation of the stack in our DFT code, 16 runs (158 atoms): 63 to 151 s each on 16 vCPUs (AMD EPYC)."]}